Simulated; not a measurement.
{"formula": "LaY2P3", "space_group": "Immm", "property": "electric field gradients and quadrupole couplings", "method": {"name": "r²SCAN", "program": "dft", "known_error": "In our tests on 74 crystals, 83 quadrupole couplings of various elements lay typically 10% from the measured ones, and within 25% four times in five, though small ones can be far off."}, "notes": ["The gradients are for atoms at rest. Vzz is the tensor's principal value of largest size. A coupling is the size of eQVzz/h, for the isotope's tabulated quadrupole moment Q (Stone, IAEA, INDC(NDS)-0833, 2021). A site's number counts its element's sites in the structure's order."], "caution": "Some of these results are doubtful; see the notes after them.", "structure": {"cell": {"a": 4.106, "b": 5.834, "c": 12.337}, "sites": [["La", "2a", 0, 0, 0], ["Y", "4i", 0, 0, 0.3339], ["P", "2d", 0.5, 0, 0.5], ["P", "4j", 0.5, 0, 0.1743]], "relaxed_in": "r²SCAN", "starting_structure": "a calculated one from the Alexandria database"}, "values": {"sites": {"La": {"Vzz_1e21_V_per_m2": -3.51, "asymmetry": 0.18, "Vzz_axis": "along b (towards a neighbouring P)", "isotope": "139La", "quadrupole_coupling_size_MHz": 17.5, "highest_NQR_line_MHz": 3.73}, "Y": {"Vzz_1e21_V_per_m2": 1.58, "asymmetry": 0.04}, "P1": {"Vzz_1e21_V_per_m2": -1.83, "asymmetry": 0.22}, "P2": {"Vzz_1e21_V_per_m2": 1.23, "asymmetry": 0.16}}}, "ground_state": {"method": "r²SCAN", "program": "dft", "energy_above_hull_meV_per_atom": 27, "magnetic_order": "none"}, "notes_on_the_results": {"notes": ["At Y, P1 and P2, a coarser mesh of k-points may change the gradient by up to a quarter, or by 0.04 × 10²¹ V/m² where it is small."]}, "run_times": {"this_property": ["r²SCAN single point with electric field gradients (6 atoms, 2,880 k-points): 7 s on 16 vCPUs (AMD EPYC).", "r²SCAN single point with electric field gradients (6 atoms, 1,280 k-points): 25 s on 4 vCPUs (Intel Xeon).", "Together these used 3.5 vCPU-minutes."]}}